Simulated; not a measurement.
{"material": "amorphous B₂O₃ on 4H-SiC", "family": "amorphous insulators on GaN and silicon carbide", "design": {"channel": "4H-SiC", "host": "B", "guest": null, "share": 0.1, "nitrogen": 0}, "what": "one periodic stack of amorphous B₂O₃ and 4H-SiC(0001), with two interfaces", "formula": "B50C120H24O87Si120", "method": "Quenched from the melt with the learned potential PET-MAD, and partly relaxed in r²SCAN with the channel's inner planes held. The barriers use this stack's line-up, HSE06 edges for the channel, and dielectric-dependent PBE0 edges for the vibrating glass. The channel is two mirrored halves, whose backs are capped with hydrogen and face each other across a gap.", "check_against_measurements": {"summary": "Barriers for holes were compared with 18 photoemission values from three groups, mostly of simple oxides on GaN. A change of insulator within one group's values was 0.63 eV off, against 1.03 eV for predicting no change, but among the metal oxides alone it was hardly better than predicting no change. Barriers for electrons failed the same check (1.6 eV off, no better than no change), and oxynitrides, the interface's own dipole and the other properties are unchecked.", "properties": {"barrier for holes": {"bar": "missed, with an error in a change of 0.63 eV, where 0.5 was allowed and predicting no change gives 1.03", "least_change_taken_as_resolved": "0.65 eV"}}, "failed": {"barrier for electrons": "an error in a change of 1.63 eV, against a bar of 0.50 and 1.60 for predicting no change"}}, "known_limit": "Against 12 measured cases on GaN and SiC, ten of this method's conduction edges were within about 0.8 eV, as often high as low. MgO's was about 3 eV too low, and that of an oxide of Al and Ti 1.5 eV too high. So a change in the barrier for electrons between insulators was no better than predicting none.", "caveats": ["By our own rule, a cell is partly crystallised if its cations' strongest Bragg peak is over half a perfect crystal's. Glassy ones have 0.15 to 0.4 of it, and some lie between.", "The hybrid's gaps of these glasses can miss those of real films by about 2 eV either way. Silica's is 9.9 eV against a measured 8.9 (Afanas'ev and Stesmans, 2000), and MgO's barriers on GaN are 2.3 eV for holes and 0.1 for electrons, against a measured 1.2 and 2.8 (Supardan and colleagues, 2019)."], "quench_ps": 13.8, "partly_crystallised": false, "strongest_bragg_peak_of_the_cations": 0.25, "barriers_ev": {"electrons": 3.073, "holes": 4.174}, "r2scan_gap_at_one_k_point_ev": 2.444, "largest_force_left_ev_angstrom": 0.053, "structure_from_learned_potential": {"lattice_angstrom": [[9.228, 5.328, 0.0], [-9.228, 5.328, 0.0], [0.0, 0.0, 47.636]], "sites_fractional": [["Si", 0.9913, 0.4936, 0.5762], ["Si", 0.1678, 0.8308, 0.5748], ["Si", 0.0056, 0.0035, 0.5759], ["Si", 0.1659, 0.3351, 0.5753], ["Si", 0.3318, 0.6693, 0.5753], ["Si", 0.3269, 0.1629, 0.5748], ["Si", 0.5002, 0.4976, 0.5753], ["Si", 0.6649, 0.8341, 0.5753], ["Si", 0.4969, 0.9985, 0.575], ["Si", 0.6599, 0.3351, 0.5751], ["Si", 0.8322, 0.6693, 0.5755], ["Si", 0.8377, 0.1738, 0.5774], ["C", 0.1616, 0.662, 0.5622], ["C", 0.3316, 0.9995, 0.5613], ["C", 0.1655, 0.1688, 0.5614], ["C", 0.3347, 0.5028, 0.5634], ["C", 0.4995, 0.8339, 0.5614], ["C", 0.4932, 0.3298, 0.5613], ["C", 0.6652, 0.6671, 0.5622], ["C", 0.8355, 0.0026, 0.5641], ["C", 0.6657, 0.168, 0.5639], ["C", 0.8288, 0.5009, 0.5622], ["C", 0.0014, 0.8344, 0.5629], ["C", 0.0006, 0.3343, 0.5616], ["Si", 0.1654, 0.6654, 0.5226], ["Si", 0.3331, 1.0, 0.5222], ["Si", 0.1662, 0.167, 0.5222], ["Si", 0.3336, 0.5008, 0.5229], ["Si", 0.4998, 0.8333, 0.5223], ["Si", 0.4985, 0.3324, 0.5222], ["Si", 0.6663, 0.6666, 0.5226], ["Si", 0.8341, 0.001, 0.5233], ["Si", 0.6666, 0.1669, 0.5232], ["Si", 0.8327, 0.5003, 0.5227], ["Si", 0.0005, 0.8334, 0.5227], ["Si", 0.0001, 0.3334, 0.5225], ["C", 0.1667, 0.5, 0.5093], ["C", 0.3333, 0.8333, 0.5093], ["C", 0.1667, 1.0, 0.5093], ["C", 0.3333, 0.3333, 0.5093], ["C", 0.5, 0.6667, 0.5093], ["C", 0.5, 0.1667, 0.5093], ["C", 0.6667, 0.5, 0.5093], ["C", 0.8333, 0.8333, 0.5093], ["C", 0.6667, 1.0, 0.5093], ["C", 0.8333, 0.3333, 0.5093], ["C", 0.0, 0.6667, 0.5093], ["C", 0.0, 0.1667, 0.5093], ["Si", 0.1667, 0.5, 0.4696], ["Si", 0.3333, 0.8333, 0.4696], ["Si", 0.1667, 1.0, 0.4696], ["Si", 0.3333, 0.3333, 0.4696], ["Si", 0.5, 0.6667, 0.4696], ["Si", 0.5, 0.1667, 0.4696], ["Si", 0.6667, 0.5, 0.4696], ["Si", 0.8333, 0.8333, 0.4696], ["Si", 0.6667, 1.0, 0.4696], ["Si", 0.8333, 0.3333, 0.4696], ["Si", 0.0, 0.6667, 0.4696], ["Si", 0.0, 0.1667, 0.4696], ["C", 0.1667, 0.6667, 0.4563], ["C", 0.3333, 0.0, 0.4563], ["C", 0.1667, 0.1667, 0.4563], ["C", 0.3333, 0.5, 0.4563], ["C", 0.5, 0.8333, 0.4563], ["C", 0.5, 0.3333, 0.4563], ["C", 0.6667, 0.6667, 0.4563], ["C", 0.8333, 0.0, 0.4563], ["C", 0.6667, 0.1667, 0.4563], ["C", 0.8333, 0.5, 0.4563], ["C", 0.0, 0.8333, 0.4563], ["C", 0.0, 0.3333, 0.4563], ["Si", 0.1667, 0.6667, 0.4167], ["Si", 0.3333, 0.0, 0.4167], ["Si", 0.1667, 0.1667, 0.4167], ["Si", 0.3333, 0.5, 0.4167], ["Si", 0.5, 0.8333, 0.4167], ["Si", 0.5, 0.3333, 0.4167], ["Si", 0.6667, 0.6667, 0.4167], ["Si", 0.8333, 0.0, 0.4167], ["Si", 0.6667, 0.1667, 0.4167], ["Si", 0.8333, 0.5, 0.4167], ["Si", 0.0, 0.8333, 0.4167], ["Si", 0.0, 0.3333, 0.4167], ["C", 1.0, 0.5, 0.4036], ["C", 0.1667, 0.8333, 0.4036], ["C", 0.0, 0.0, 0.4036], ["C", 0.1667, 0.3333, 0.4036], ["C", 0.3333, 0.6667, 0.4036], ["C", 0.3333, 0.1667, 0.4036], ["C", 0.5, 0.5, 0.4036], ["C", 0.6667, 0.8333, 0.4036], ["C", 0.5, 1.0, 0.4036], ["C", 0.6667, 0.3333, 0.4036], ["C", 0.8333, 0.6667, 0.4036], ["C", 0.8333, 0.1667, 0.4036], ["Si", 1.0, 0.5, 0.3639], ["Si", 0.1667, 0.8333, 0.3639], ["Si", 0.0, 0.0, 0.3639], ["Si", 0.1667, 0.3333, 0.3639], ["Si", 0.3333, 0.6667, 0.3639], ["Si", 0.3333, 0.1667, 0.3639], ["Si", 0.5, 0.5, 0.3639], ["Si", 0.6667, 0.8333, 0.3639], ["Si", 0.5, 1.0, 0.3639], ["Si", 0.6667, 0.3333, 0.3639], ["Si", 0.8333, 0.6667, 0.3639], ["Si", 0.8333, 0.1667, 0.3639], ["C", 0.1667, 0.6667, 0.3506], ["C", 0.3333, 0.0, 0.3506], ["C", 0.1667, 0.1667, 0.3506], ["C", 0.3333, 0.5, 0.3506], ["C", 0.5, 0.8333, 0.3506], ["C", 0.5, 0.3333, 0.3506], ["C", 0.6667, 0.6667, 0.3506], ["C", 0.8333, 0.0, 0.3506], ["C", 0.6667, 0.1667, 0.3506], ["C", 0.8333, 0.5, 0.3506], ["C", 0.0, 0.8333, 0.3506], ["C", 0.0, 0.3333, 0.3506], ["H", 0.1667, 0.6667, 0.3282], ["H", 0.3333, 0.0, 0.3282], ["H", 0.1667, 0.1667, 0.3282], ["H", 0.3333, 0.5, 0.3282], ["H", 0.5, 0.8333, 0.3282], ["H", 0.5, 0.3333, 0.3282], ["H", 0.6667, 0.6667, 0.3282], ["H", 0.8333, 0.0, 0.3282], ["H", 0.6667, 0.1667, 0.3282], ["H", 0.8333, 0.5, 0.3282], ["H", 0.0, 0.8333, 0.3282], ["H", 0.0, 0.3333, 0.3282], ["Si", 0.0033, 0.5032, 0.0013], ["Si", 0.1647, 0.8362, 0.003], ["Si", 0.9985, 0.9972, 0.0008], ["Si", 0.163, 0.3292, 0.0001], ["Si", 0.3242, 0.6666, 0.9993], ["Si", 0.3361, 0.1671, 0.001], ["Si", 0.4957, 0.5039, 0.9987], ["Si", 0.6683, 0.8414, 0.9989], ["Si", 0.495, 0.0065, 0.9993], ["Si", 0.6712, 0.3417, 0.0], ["Si", 0.8311, 0.6629, 0.0001], ["Si", 0.8299, 0.1633, 0.9999], ["C", 0.1655, 0.6691, 0.0149], ["C", 0.3323, 0.0018, 0.0149], ["C", 0.1672, 0.1653, 0.013], ["C", 0.329, 0.5009, 0.0124], ["C", 0.4964, 0.8357, 0.0109], ["C", 0.5012, 0.3385, 0.0125], ["C", 0.665, 0.6699, 0.0115], ["C", 0.834, 0.0011, 0.0139], ["C", 0.6653, 0.1697, 0.0124], ["C", 0.836, 0.5016, 0.0142], ["C", 0.9949, 0.8305, 0.014], ["C", 0.9973, 0.3318, 0.0126], ["Si", 0.1667, 0.667, 0.0537], ["Si", 0.3337, 0.0005, 0.0537], ["Si", 0.1668, 0.1664, 0.0529], ["Si", 0.3327, 0.5003, 0.0525], ["Si", 0.4991, 0.8338, 0.052], ["Si", 0.5004, 0.3347, 0.0526], ["Si", 0.6663, 0.6675, 0.0522], ["Si", 0.8334, 1.0, 0.0531], ["Si", 0.6664, 0.1673, 0.0525], ["Si", 0.8339, 0.5003, 0.0533], ["Si", 0.9985, 0.8324, 0.0533], ["Si", 0.9993, 0.3327, 0.0527], ["C", 0.1667, 0.5, 0.066], ["C", 0.3333, 0.8333, 0.066], ["C", 0.1667, 1.0, 0.066], ["C", 0.3333, 0.3333, 0.066], ["C", 0.5, 0.6667, 0.066], ["C", 0.5, 0.1667, 0.066], ["C", 0.6667, 0.5, 0.066], ["C", 0.8333, 0.8333, 0.066], ["C", 0.6667, 1.0, 0.066], ["C", 0.8333, 0.3333, 0.066], ["C", 0.0, 0.6667, 0.066], ["C", 0.0, 0.1667, 0.066], ["Si", 0.1667, 0.5, 0.1057], ["Si", 0.3333, 0.8333, 0.1057], ["Si", 0.1667, 1.0, 0.1057], ["Si", 0.3333, 0.3333, 0.1057], ["Si", 0.5, 0.6667, 0.1057], ["Si", 0.5, 0.1667, 0.1057], ["Si", 0.6667, 0.5, 0.1057], ["Si", 0.8333, 0.8333, 0.1057], ["Si", 0.6667, 1.0, 0.1057], ["Si", 0.8333, 0.3333, 0.1057], ["Si", 0.0, 0.6667, 0.1057], ["Si", 0.0, 0.1667, 0.1057], ["C", 0.1667, 0.6667, 0.119], ["C", 0.3333, 0.0, 0.119], ["C", 0.1667, 0.1667, 0.119], ["C", 0.3333, 0.5, 0.119], ["C", 0.5, 0.8333, 0.119], ["C", 0.5, 0.3333, 0.119], ["C", 0.6667, 0.6667, 0.119], ["C", 0.8333, 0.0, 0.119], ["C", 0.6667, 0.1667, 0.119], ["C", 0.8333, 0.5, 0.119], ["C", 0.0, 0.8333, 0.119], ["C", 0.0, 0.3333, 0.119], ["Si", 0.1667, 0.6667, 0.1586], ["Si", 0.3333, 0.0, 0.1586], ["Si", 0.1667, 0.1667, 0.1586], ["Si", 0.3333, 0.5, 0.1586], ["Si", 0.5, 0.8333, 0.1586], ["Si", 0.5, 0.3333, 0.1586], ["Si", 0.6667, 0.6667, 0.1586], ["Si", 0.8333, 0.0, 0.1586], ["Si", 0.6667, 0.1667, 0.1586], ["Si", 0.8333, 0.5, 0.1586], ["Si", 0.0, 0.8333, 0.1586], ["Si", 0.0, 0.3333, 0.1586], ["C", 1.0, 0.5, 0.1717], ["C", 0.1667, 0.8333, 0.1717], ["C", 0.0, 0.0, 0.1717], ["C", 0.1667, 0.3333, 0.1717], ["C", 0.3333, 0.6667, 0.1717], ["C", 0.3333, 0.1667, 0.1717], ["C", 0.5, 0.5, 0.1717], ["C", 0.6667, 0.8333, 0.1717], ["C", 0.5, 1.0, 0.1717], ["C", 0.6667, 0.3333, 0.1717], ["C", 0.8333, 0.6667, 0.1717], ["C", 0.8333, 0.1667, 0.1717], ["Si", 1.0, 0.5, 0.2114], ["Si", 0.1667, 0.8333, 0.2114], ["Si", 0.0, 0.0, 0.2114], ["Si", 0.1667, 0.3333, 0.2114], ["Si", 0.3333, 0.6667, 0.2114], ["Si", 0.3333, 0.1667, 0.2114], ["Si", 0.5, 0.5, 0.2114], ["Si", 0.6667, 0.8333, 0.2114], ["Si", 0.5, 1.0, 0.2114], ["Si", 0.6667, 0.3333, 0.2114], ["Si", 0.8333, 0.6667, 0.2114], ["Si", 0.8333, 0.1667, 0.2114], ["C", 0.1667, 0.6667, 0.2247], ["C", 0.3333, 0.0, 0.2247], ["C", 0.1667, 0.1667, 0.2247], ["C", 0.3333, 0.5, 0.2247], ["C", 0.5, 0.8333, 0.2247], ["C", 0.5, 0.3333, 0.2247], ["C", 0.6667, 0.6667, 0.2247], ["C", 0.8333, 0.0, 0.2247], ["C", 0.6667, 0.1667, 0.2247], ["C", 0.8333, 0.5, 0.2247], ["C", 0.0, 0.8333, 0.2247], ["C", 0.0, 0.3333, 0.2247], ["H", 0.1667, 0.6667, 0.2471], ["H", 0.3333, 0.0, 0.2471], ["H", 0.1667, 0.1667, 0.2471], ["H", 0.3333, 0.5, 0.2471], ["H", 0.5, 0.8333, 0.2471], ["H", 0.5, 0.3333, 0.2471], ["H", 0.6667, 0.6667, 0.2471], ["H", 0.8333, 0.0, 0.2471], ["H", 0.6667, 0.1667, 0.2471], ["H", 0.8333, 0.5, 0.2471], ["H", 0.0, 0.8333, 0.2471], ["H", 0.0, 0.3333, 0.2471], ["B", 0.3373, 0.7516, 0.6797], ["B", 0.4218, 0.1786, 0.8986], ["B", 0.1968, 0.2743, 0.9422], ["O", 0.6375, 0.0504, 0.7476], ["B", 0.518, 0.3726, 0.7959], ["O", 0.8333, 0.6823, 0.6094], ["O", 0.6349, 0.3447, 0.6087], ["O", 0.8558, 0.2, 0.6107], ["O", 0.9264, 0.6343, 0.8839], ["B", 0.6765, 0.6784, 0.8753], ["O", 0.7308, 0.5529, 0.6927], ["O", 0.9214, 0.1807, 0.8918], ["O", 0.545, 0.2575, 0.8832], ["O", 0.0078, 0.2027, 0.6928], ["O", 0.3835, 0.8511, 0.7456], ["O", 0.5141, 0.4862, 0.6096], ["O", 0.6074, 0.3497, 0.8126], ["O", 0.6434, 0.9104, 0.6553], ["O", 0.2114, 0.9759, 0.8174], ["O", 0.9786, 0.6791, 0.7019], ["O", 0.3101, 0.571, 0.8836], ["B", 0.0668, 0.007, 0.9419], ["B", 0.7392, 0.2204, 0.6667], ["B", 0.0936, 0.5933, 0.7812], ["O", 0.0814, 0.5345, 0.807], ["B", 0.1195, 0.7623, 0.6935], ["O", 0.9729, 0.3229, 0.7297], ["B", 0.2562, 0.2009, 0.7206], ["O", 0.6949, 0.6007, 0.8961], ["O", 0.7421, 0.009, 0.9228], ["B", 0.7718, 0.5036, 0.9518], ["B", 0.4626, 0.5765, 0.7904], ["O", 0.8004, 0.5008, 0.9243], ["O", 0.4841, 0.0328, 0.9653], ["O", 0.4782, 0.4002, 0.692], ["O", 0.1012, 0.1604, 0.8663], ["O", 0.081, 0.8997, 0.9283], ["O", 0.9616, 0.4672, 0.6093], ["O", 0.6816, 0.8757, 0.9651], ["O", 0.1525, 0.3112, 0.9663], ["O", 0.0337, 0.3599, 0.6447], ["O", 0.4588, 0.1055, 0.8282], ["O", 0.4042, 0.6798, 0.6898], ["O", 0.1695, 0.0191, 0.6506], ["O", 0.7707, 0.7321, 0.8532], ["B", 0.5854, 0.2337, 0.8287], ["B", 0.425, 0.448, 0.7126], ["O", 0.7629, 0.7822, 0.6482], ["O", 0.686, 0.153, 0.8944], ["B", 0.4468, 0.6304, 0.8947], ["O", 0.008, 0.5087, 0.7601], ["O", 0.3504, 0.1606, 0.9666], ["B", 0.8689, 0.8741, 0.8493], ["O", 0.027, 0.5232, 0.967], ["B", 0.608, 0.4688, 0.6778], ["B", 0.9256, 0.2574, 0.7044], ["B", 0.7454, 0.0076, 0.9511], ["O", 0.8545, 0.9751, 0.8646], ["B", 0.8103, 0.5802, 0.9008], ["B", 0.125, 0.221, 0.6799], ["O", 0.825, 0.6354, 0.9659], ["B", 0.0916, 0.8847, 0.8322], ["O", 0.2014, 0.8326, 0.6092], ["B", 0.5291, 0.9145, 0.7397], ["O", 0.4149, 0.273, 0.7782], ["O", 0.905, 0.6769, 0.6556], ["O", 0.9813, 0.9139, 0.8313], ["O", 0.4616, 0.964, 0.609], ["B", 0.4247, 0.5078, 0.939], ["B", 0.1813, 0.0143, 0.6782], ["B", 0.2439, 0.2323, 0.8735], ["B", 0.5518, 0.9635, 0.6593], ["O", 0.4756, 0.6268, 0.9226], ["O", 0.3017, 0.1423, 0.6094], ["B", 0.4133, 0.1972, 0.755], ["O", 0.1808, 0.7391, 0.777], ["O", 0.1807, 0.9118, 0.694], ["B", 0.4889, 0.7014, 0.7127], ["B", 0.1723, 0.0597, 0.623], ["O", 0.4264, 0.1131, 0.9232], ["B", 0.8322, 0.7146, 0.6369], ["O", 0.6593, 0.8368, 0.6091], ["O", 0.0368, 0.5372, 0.8559], ["O", 0.8149, 0.1379, 0.9658], ["O", 0.1957, 0.4599, 0.8398], ["O", 0.1972, 0.2859, 0.6566], ["B", 0.6479, 0.1824, 0.7492], ["B", 0.0132, 0.6485, 0.8619], ["B", 0.153, 0.6261, 0.9539], ["O", 0.6086, 0.4418, 0.6505], ["B", 0.4223, 0.1036, 0.9513], ["O", 0.1805, 0.3357, 0.6092], ["O", 0.3324, 0.7037, 0.6095], ["B", 0.332, 0.8335, 0.6125], ["O", 0.9945, 0.9806, 0.9669], ["O", 0.2854, 0.1259, 0.7391], ["O", 0.5297, 0.5073, 0.7981], ["O", 0.3164, 0.3774, 0.9288], ["O", 0.6898, 0.2486, 0.8478], ["O", 0.4877, 0.5142, 0.9646], ["B", 0.6874, 0.843, 0.6369], ["B", 0.1249, 0.8158, 0.942], ["B", 0.1341, 0.3321, 0.6359], ["O", 0.4934, 0.5846, 0.7233], ["O", 0.1383, 0.7027, 0.9319], ["O", 0.286, 0.6579, 0.9651], ["O", 0.1969, 0.6973, 0.6879], ["O", 0.7999, 0.2329, 0.6932], ["O", 0.3282, 0.3748, 0.8661], ["B", 0.3487, 0.0132, 0.8109], ["O", 0.6911, 0.3727, 0.9659], ["B", 0.2746, 0.4691, 0.8628], ["O", 0.5272, 0.1939, 0.7443], ["B", 0.7837, 0.1152, 0.9026], ["B", 0.108, 0.5171, 0.834], ["B", 0.8693, 0.6356, 0.6829], ["B", 0.6458, 0.22, 0.8752], ["B", 0.9122, 0.3402, 0.6275], ["O", 0.3853, 0.9696, 0.7869], ["O", 0.5989, 0.1042, 0.6643], ["O", 0.7726, 0.3062, 0.7561], ["O", 0.295, 0.343, 0.7241], ["B", 0.5832, 0.4215, 0.6226], ["O", 0.039, 0.0096, 0.6103], ["O", 0.4022, 0.8686, 0.6624], ["O", 0.8013, 0.321, 0.647], ["B", 0.9162, 0.3774, 0.7488], ["O", 0.1864, 0.1362, 0.6942], ["O", 0.0903, 0.7754, 0.8473], ["O", 0.5728, 0.8345, 0.7247], ["B", 0.9627, 0.1073, 0.874], ["O", 0.1699, 0.8518, 0.9694], ["O", 0.5592, 0.6965, 0.8761], ["O", 0.2947, 0.156, 0.8878], ["O", 0.407, 0.65, 0.7854], ["B", 0.3139, 0.8486, 0.77], ["O", 0.1226, 0.1404, 0.9302]]}, "structure_after_r2scan": {"lattice_angstrom": [[9.228, 5.328, 0.0], [-9.228, 5.328, 0.0], [0.0, 0.0, 47.636]], "sites_fractional": [["Si", 0.9953, 0.4936, 0.5762], ["Si", 0.1688, 0.8299, 0.5743], ["Si", 0.0064, 0.0025, 0.5752], ["Si", 0.168, 0.3338, 0.5749], ["Si", 0.3332, 0.6683, 0.575], ["Si", 0.3285, 0.162, 0.5742], ["Si", 0.5017, 0.4975, 0.5749], ["Si", 0.6666, 0.833, 0.5752], ["Si", 0.4983, 0.9978, 0.5749], ["Si", 0.6615, 0.3345, 0.5751], ["Si", 0.8342, 0.6683, 0.5751], ["Si", 0.8391, 0.1735, 0.5773], ["C", 0.1631, 0.6614, 0.5619], ["C", 0.3332, 0.9989, 0.561], ["C", 0.1667, 0.168, 0.5611], ["C", 0.3359, 0.5021, 0.5633], ["C", 0.5015, 0.8333, 0.5614], ["C", 0.4949, 0.3293, 0.5613], ["C", 0.6671, 0.6667, 0.5621], ["C", 0.8362, 0.002, 0.5641], ["C", 0.6668, 0.1674, 0.5641], ["C", 0.8314, 0.4999, 0.5625], ["C", 0.0023, 0.8335, 0.5626], ["C", 0.0023, 0.3335, 0.5616], ["Si", 0.1654, 0.6651, 0.5225], ["Si", 0.3334, 0.9999, 0.522], ["Si", 0.1663, 0.1669, 0.5221], ["Si", 0.3339, 0.5008, 0.5228], ["Si", 0.5002, 0.8332, 0.5223], ["Si", 0.4987, 0.3322, 0.5221], ["Si", 0.6665, 0.6665, 0.5225], ["Si", 0.8343, 0.001, 0.5233], ["Si", 0.6666, 0.1667, 0.5232], ["Si", 0.833, 0.5, 0.5228], ["Si", 0.0006, 0.8332, 0.5226], ["Si", 0.0004, 0.3333, 0.5225], ["C", 0.1667, 0.5, 0.5093], ["C", 0.3333, 0.8333, 0.5093], ["C", 0.1667, 1.0, 0.5093], ["C", 0.3333, 0.3333, 0.5093], ["C", 0.5, 0.6667, 0.5093], ["C", 0.5, 0.1667, 0.5093], ["C", 0.6667, 0.5, 0.5093], ["C", 0.8333, 0.8333, 0.5093], ["C", 0.6667, 1.0, 0.5093], ["C", 0.8333, 0.3333, 0.5093], ["C", 0.0, 0.6667, 0.5093], ["C", 0.0, 0.1667, 0.5093], ["Si", 0.1667, 0.5, 0.4696], ["Si", 0.3333, 0.8333, 0.4696], ["Si", 0.1667, 1.0, 0.4696], ["Si", 0.3333, 0.3333, 0.4696], ["Si", 0.5, 0.6667, 0.4696], ["Si", 0.5, 0.1667, 0.4696], ["Si", 0.6667, 0.5, 0.4696], ["Si", 0.8333, 0.8333, 0.4696], ["Si", 0.6667, 1.0, 0.4696], ["Si", 0.8333, 0.3333, 0.4696], ["Si", 0.0, 0.6667, 0.4696], ["Si", 0.0, 0.1667, 0.4696], ["C", 0.1667, 0.6667, 0.4563], ["C", 0.3333, 0.0, 0.4563], ["C", 0.1667, 0.1667, 0.4563], ["C", 0.3333, 0.5, 0.4563], ["C", 0.5, 0.8333, 0.4563], ["C", 0.5, 0.3333, 0.4563], ["C", 0.6667, 0.6667, 0.4563], ["C", 0.8333, 0.0, 0.4563], ["C", 0.6667, 0.1667, 0.4563], ["C", 0.8333, 0.5, 0.4563], ["C", 0.0, 0.8333, 0.4563], ["C", 0.0, 0.3333, 0.4563], ["Si", 0.1667, 0.6667, 0.4167], ["Si", 0.3333, 0.0, 0.4167], ["Si", 0.1667, 0.1667, 0.4167], ["Si", 0.3333, 0.5, 0.4167], ["Si", 0.5, 0.8333, 0.4167], ["Si", 0.5, 0.3333, 0.4167], ["Si", 0.6667, 0.6667, 0.4167], ["Si", 0.8333, 0.0, 0.4167], ["Si", 0.6667, 0.1667, 0.4167], ["Si", 0.8333, 0.5, 0.4167], ["Si", 0.0, 0.8333, 0.4167], ["Si", 0.0, 0.3333, 0.4167], ["C", 1.0, 0.5, 0.4036], ["C", 0.1667, 0.8333, 0.4036], ["C", 0.0, 0.0, 0.4036], ["C", 0.1667, 0.3333, 0.4036], ["C", 0.3333, 0.6667, 0.4036], ["C", 0.3333, 0.1667, 0.4036], ["C", 0.5, 0.5, 0.4036], ["C", 0.6667, 0.8333, 0.4036], ["C", 0.5, 1.0, 0.4036], ["C", 0.6667, 0.3333, 0.4036], ["C", 0.8333, 0.6667, 0.4036], ["C", 0.8333, 0.1667, 0.4036], ["Si", 1.0, 0.5, 0.3639], ["Si", 0.1667, 0.8333, 0.3639], ["Si", 0.0, 0.0, 0.3639], ["Si", 0.1667, 0.3333, 0.3639], ["Si", 0.3333, 0.6667, 0.3639], ["Si", 0.3333, 0.1667, 0.3639], ["Si", 0.5, 0.5, 0.3639], ["Si", 0.6667, 0.8333, 0.3639], ["Si", 0.5, 1.0, 0.3639], ["Si", 0.6667, 0.3333, 0.3639], ["Si", 0.8333, 0.6667, 0.3639], ["Si", 0.8333, 0.1667, 0.3639], ["C", 0.1667, 0.6667, 0.3506], ["C", 0.3333, 0.0, 0.3506], ["C", 0.1667, 0.1667, 0.3506], ["C", 0.3333, 0.5, 0.3506], ["C", 0.5, 0.8333, 0.3506], ["C", 0.5, 0.3333, 0.3506], ["C", 0.6667, 0.6667, 0.3506], ["C", 0.8333, 0.0, 0.3506], ["C", 0.6667, 0.1667, 0.3506], ["C", 0.8333, 0.5, 0.3506], ["C", 0.0, 0.8333, 0.3506], ["C", 0.0, 0.3333, 0.3506], ["H", 0.1667, 0.6667, 0.3282], ["H", 0.3333, 0.0, 0.3282], ["H", 0.1667, 0.1667, 0.3282], ["H", 0.3333, 0.5, 0.3282], ["H", 0.5, 0.8333, 0.3282], ["H", 0.5, 0.3333, 0.3282], ["H", 0.6667, 0.6667, 0.3282], ["H", 0.8333, 0.0, 0.3282], ["H", 0.6667, 0.1667, 0.3282], ["H", 0.8333, 0.5, 0.3282], ["H", 0.0, 0.8333, 0.3282], ["H", 0.0, 0.3333, 0.3282], ["Si", 0.0035, 0.5017, 0.0011], ["Si", 0.1656, 0.8352, 0.0027], ["Si", 0.9992, 0.9962, 0.0006], ["Si", 0.1644, 0.3278, 0.9995], ["Si", 0.3248, 0.6649, 0.9992], ["Si", 0.3377, 0.1652, 0.0008], ["Si", 0.4976, 0.5041, 0.9989], ["Si", 0.669, 0.8392, 0.9991], ["Si", 0.4964, 0.0033, 0.0001], ["Si", 0.6715, 0.3399, 0.0002], ["Si", 0.8316, 0.6618, 0.0002], ["Si", 0.8301, 0.1617, 0.9997], ["C", 0.1659, 0.6682, 0.0147], ["C", 0.3328, 0.9999, 0.015], ["C", 0.1683, 0.1642, 0.0127], ["C", 0.3296, 0.4993, 0.0121], ["C", 0.4971, 0.8331, 0.0111], ["C", 0.5016, 0.3377, 0.0123], ["C", 0.6662, 0.669, 0.0118], ["C", 0.8349, 0.0, 0.0138], ["C", 0.6664, 0.1687, 0.0125], ["C", 0.8366, 0.5003, 0.0142], ["C", 0.996, 0.8299, 0.0137], ["C", 0.9985, 0.3305, 0.0121], ["Si", 0.1666, 0.6669, 0.0535], ["Si", 0.3335, 0.0, 0.0537], ["Si", 0.167, 0.1661, 0.0527], ["Si", 0.3326, 0.4999, 0.0523], ["Si", 0.499, 0.833, 0.0521], ["Si", 0.5003, 0.3344, 0.0525], ["Si", 0.6667, 0.6674, 0.0523], ["Si", 0.8337, 0.9998, 0.053], ["Si", 0.6667, 0.1673, 0.0525], ["Si", 0.8342, 0.5, 0.0533], ["Si", 0.9985, 0.8322, 0.0532], ["Si", 0.9994, 0.3324, 0.0525], ["C", 0.1667, 0.5, 0.066], ["C", 0.3333, 0.8333, 0.066], ["C", 0.1667, 1.0, 0.066], ["C", 0.3333, 0.3333, 0.066], ["C", 0.5, 0.6667, 0.066], ["C", 0.5, 0.1667, 0.066], ["C", 0.6667, 0.5, 0.066], ["C", 0.8333, 0.8333, 0.066], ["C", 0.6667, 1.0, 0.066], ["C", 0.8333, 0.3333, 0.066], ["C", 0.0, 0.6667, 0.066], ["C", 0.0, 0.1667, 0.066], ["Si", 0.1667, 0.5, 0.1057], ["Si", 0.3333, 0.8333, 0.1057], ["Si", 0.1667, 1.0, 0.1057], ["Si", 0.3333, 0.3333, 0.1057], ["Si", 0.5, 0.6667, 0.1057], ["Si", 0.5, 0.1667, 0.1057], ["Si", 0.6667, 0.5, 0.1057], ["Si", 0.8333, 0.8333, 0.1057], ["Si", 0.6667, 1.0, 0.1057], ["Si", 0.8333, 0.3333, 0.1057], ["Si", 0.0, 0.6667, 0.1057], ["Si", 0.0, 0.1667, 0.1057], ["C", 0.1667, 0.6667, 0.119], ["C", 0.3333, 0.0, 0.119], ["C", 0.1667, 0.1667, 0.119], ["C", 0.3333, 0.5, 0.119], ["C", 0.5, 0.8333, 0.119], ["C", 0.5, 0.3333, 0.119], ["C", 0.6667, 0.6667, 0.119], ["C", 0.8333, 0.0, 0.119], ["C", 0.6667, 0.1667, 0.119], ["C", 0.8333, 0.5, 0.119], ["C", 0.0, 0.8333, 0.119], ["C", 0.0, 0.3333, 0.119], ["Si", 0.1667, 0.6667, 0.1586], ["Si", 0.3333, 0.0, 0.1586], ["Si", 0.1667, 0.1667, 0.1586], ["Si", 0.3333, 0.5, 0.1586], ["Si", 0.5, 0.8333, 0.1586], ["Si", 0.5, 0.3333, 0.1586], ["Si", 0.6667, 0.6667, 0.1586], ["Si", 0.8333, 0.0, 0.1586], ["Si", 0.6667, 0.1667, 0.1586], ["Si", 0.8333, 0.5, 0.1586], ["Si", 0.0, 0.8333, 0.1586], ["Si", 0.0, 0.3333, 0.1586], ["C", 1.0, 0.5, 0.1717], ["C", 0.1667, 0.8333, 0.1717], ["C", 0.0, 0.0, 0.1717], ["C", 0.1667, 0.3333, 0.1717], ["C", 0.3333, 0.6667, 0.1717], ["C", 0.3333, 0.1667, 0.1717], ["C", 0.5, 0.5, 0.1717], ["C", 0.6667, 0.8333, 0.1717], ["C", 0.5, 1.0, 0.1717], ["C", 0.6667, 0.3333, 0.1717], ["C", 0.8333, 0.6667, 0.1717], ["C", 0.8333, 0.1667, 0.1717], ["Si", 1.0, 0.5, 0.2114], ["Si", 0.1667, 0.8333, 0.2114], ["Si", 0.0, 0.0, 0.2114], ["Si", 0.1667, 0.3333, 0.2114], ["Si", 0.3333, 0.6667, 0.2114], ["Si", 0.3333, 0.1667, 0.2114], ["Si", 0.5, 0.5, 0.2114], ["Si", 0.6667, 0.8333, 0.2114], ["Si", 0.5, 1.0, 0.2114], ["Si", 0.6667, 0.3333, 0.2114], ["Si", 0.8333, 0.6667, 0.2114], ["Si", 0.8333, 0.1667, 0.2114], ["C", 0.1667, 0.6667, 0.2247], ["C", 0.3333, 0.0, 0.2247], ["C", 0.1667, 0.1667, 0.2247], ["C", 0.3333, 0.5, 0.2247], ["C", 0.5, 0.8333, 0.2247], ["C", 0.5, 0.3333, 0.2247], ["C", 0.6667, 0.6667, 0.2247], ["C", 0.8333, 0.0, 0.2247], ["C", 0.6667, 0.1667, 0.2247], ["C", 0.8333, 0.5, 0.2247], ["C", 0.0, 0.8333, 0.2247], ["C", 0.0, 0.3333, 0.2247], ["H", 0.1667, 0.6667, 0.2471], ["H", 0.3333, 0.0, 0.2471], ["H", 0.1667, 0.1667, 0.2471], ["H", 0.3333, 0.5, 0.2471], ["H", 0.5, 0.8333, 0.2471], ["H", 0.5, 0.3333, 0.2471], ["H", 0.6667, 0.6667, 0.2471], ["H", 0.8333, 0.0, 0.2471], ["H", 0.6667, 0.1667, 0.2471], ["H", 0.8333, 0.5, 0.2471], ["H", 0.0, 0.8333, 0.2471], ["H", 0.0, 0.3333, 0.2471], ["B", 0.3758, 0.7549, 0.6813], ["B", 0.4371, 0.161, 0.8986], ["B", 0.2062, 0.2689, 0.9424], ["O", 0.6681, 0.9976, 0.7644], ["B", 0.5533, 0.3084, 0.7921], ["O", 0.8371, 0.6784, 0.6092], ["O", 0.6388, 0.3463, 0.6089], ["O", 0.8588, 0.2015, 0.6107], ["O", 0.9122, 0.6361, 0.8833], ["B", 0.6369, 0.6262, 0.8719], ["O", 0.7542, 0.5492, 0.6919], ["O", 0.9209, 0.1289, 0.8838], ["O", 0.5628, 0.2389, 0.8836], ["O", 0.0299, 0.1827, 0.6921], ["O", 0.4222, 0.784, 0.7618], ["O", 0.5166, 0.4864, 0.6091], ["O", 0.6236, 0.2478, 0.805], ["O", 0.6719, 0.929, 0.6541], ["O", 0.2006, 0.9353, 0.8191], ["O", 0.0031, 0.6519, 0.6983], ["O", 0.2711, 0.5191, 0.8863], ["B", 0.0666, 0.0032, 0.9416], ["B", 0.7565, 0.2214, 0.6664], ["B", 0.1009, 0.5417, 0.7887], ["O", 0.0321, 0.4702, 0.8125], ["B", 0.1445, 0.7462, 0.6924], ["O", 0.0072, 0.3286, 0.7253], ["B", 0.3088, 0.1916, 0.7157], ["O", 0.6731, 0.5747, 0.8951], ["O", 0.7805, 0.0038, 0.9234], ["B", 0.7718, 0.5016, 0.9522], ["B", 0.4754, 0.4899, 0.8037], ["O", 0.7988, 0.5008, 0.9245], ["O", 0.4864, 0.0244, 0.9661], ["O", 0.5011, 0.4046, 0.6926], ["O", 0.0925, 0.0693, 0.8653], ["O", 0.0763, 0.8927, 0.9282], ["O", 0.9764, 0.4688, 0.6096], ["O", 0.6841, 0.8716, 0.9651], ["O", 0.1568, 0.3091, 0.9654], ["O", 0.0421, 0.3503, 0.645], ["O", 0.4419, 0.0754, 0.8347], ["O", 0.4548, 0.6927, 0.6899], ["O", 0.17, 0.0034, 0.6487], ["O", 0.719, 0.6644, 0.8478], ["B", 0.5857, 0.171, 0.8298], ["B", 0.442, 0.4372, 0.7147], ["O", 0.7815, 0.7907, 0.6476], ["O", 0.7222, 0.1576, 0.8982], ["B", 0.4142, 0.5874, 0.8939], ["O", 0.054, 0.4801, 0.763], ["O", 0.3556, 0.1561, 0.9665], ["B", 0.8416, 0.7967, 0.8464], ["O", 0.0262, 0.5209, 0.9667], ["B", 0.6279, 0.4736, 0.6774], ["B", 0.9522, 0.2472, 0.7018], ["B", 0.7579, 0.0032, 0.9514], ["O", 0.8424, 0.9037, 0.8627], ["B", 0.7965, 0.5699, 0.9008], ["B", 0.1489, 0.2096, 0.6788], ["O", 0.8251, 0.6335, 0.966], ["B", 0.0844, 0.833, 0.8335], ["O", 0.2024, 0.831, 0.6086], ["B", 0.5616, 0.8697, 0.7525], ["O", 0.496, 0.2733, 0.7659], ["O", 0.9226, 0.6834, 0.6547], ["O", 0.9525, 0.8212, 0.829], ["O", 0.462, 0.962, 0.6089], ["B", 0.4298, 0.5037, 0.9393], ["B", 0.195, 0.9981, 0.6755], ["B", 0.2277, 0.1723, 0.8743], ["B", 0.5731, 0.9711, 0.6593], ["O", 0.4613, 0.6139, 0.9213], ["O", 0.3034, 0.1389, 0.6088], ["B", 0.4927, 0.1812, 0.7453], ["O", 0.21, 0.683, 0.7909], ["O", 0.1924, 0.8928, 0.6906], ["B", 0.5146, 0.6948, 0.7153], ["B", 0.174, 0.0523, 0.6217], ["O", 0.4414, 0.1069, 0.9243], ["B", 0.8449, 0.7175, 0.6364], ["O", 0.6618, 0.8315, 0.6092], ["O", 0.9929, 0.4903, 0.8612], ["O", 0.8153, 0.134, 0.9656], ["O", 0.1302, 0.3838, 0.8463], ["O", 0.215, 0.2826, 0.6557], ["B", 0.7001, 0.1327, 0.7563], ["B", 0.0014, 0.6208, 0.8651], ["B", 0.1529, 0.6233, 0.954], ["O", 0.6219, 0.4575, 0.6497], ["B", 0.4284, 0.0972, 0.9522], ["O", 0.1871, 0.3336, 0.6088], ["O", 0.3329, 0.7022, 0.6092], ["B", 0.3327, 0.8317, 0.6121], ["O", 0.9944, 0.9817, 0.9664], ["O", 0.3795, 0.1278, 0.7261], ["O", 0.5364, 0.4103, 0.807], ["O", 0.333, 0.3657, 0.9303], ["O", 0.6887, 0.1908, 0.8492], ["O", 0.4969, 0.5247, 0.9648], ["B", 0.7039, 0.8494, 0.6363], ["B", 0.1235, 0.8116, 0.9419], ["B", 0.1448, 0.3268, 0.6358], ["O", 0.4961, 0.5693, 0.7265], ["O", 0.1379, 0.6995, 0.9316], ["O", 0.2855, 0.6546, 0.965], ["O", 0.2377, 0.6951, 0.6915], ["O", 0.8243, 0.2162, 0.6908], ["O", 0.2817, 0.3169, 0.8706], ["B", 0.342, 0.9738, 0.8168], ["O", 0.6917, 0.3701, 0.9659], ["B", 0.2235, 0.4057, 0.8675], ["O", 0.5916, 0.1408, 0.7418], ["B", 0.8077, 0.0972, 0.9015], ["B", 0.0549, 0.4528, 0.8399], ["B", 0.8914, 0.6279, 0.681], ["B", 0.6617, 0.196, 0.8773], ["B", 0.9231, 0.3413, 0.6276], ["O", 0.3946, 0.9263, 0.7957], ["O", 0.6135, 0.1109, 0.664], ["O", 0.8295, 0.2537, 0.7615], ["O", 0.3184, 0.3173, 0.7248], ["B", 0.5894, 0.4265, 0.6222], ["O", 0.0406, 0.0073, 0.6096], ["O", 0.427, 0.8688, 0.6634], ["O", 0.8163, 0.3294, 0.6479], ["B", 0.96, 0.3526, 0.7501], ["O", 0.2179, 0.127, 0.6916], ["O", 0.1023, 0.7393, 0.8504], ["O", 0.5984, 0.8231, 0.729], ["B", 0.9548, 0.0361, 0.8705], ["O", 0.1711, 0.8502, 0.969], ["O", 0.5124, 0.6314, 0.8723], ["O", 0.3083, 0.1224, 0.8866], ["O", 0.4186, 0.5643, 0.8023], ["B", 0.34, 0.7937, 0.7828], ["O", 0.1298, 0.1367, 0.9293]]}, "definitions": "The barrier for holes is the channel's valence edge less the insulator's, and that for electrons is the insulator's conduction edge less the channel's. By our own rule, the glass's valence edge passes over one filled level for every 20 anions, which in oxides usually puts it 0.2 to 0.7 eV under the highest, and with nitrogen can put it further. Its conduction edge passes over up to as many empty levels that are spread over fewer than ten atoms.", "run_times": ["r²SCAN and HSE06 on the channel's crystal (8 atoms): 8 s on 16 vCPUs (Intel Xeon).", "melt, quench and vibrations of the glass with PET-MAD, 6 runs (130 atoms): 1,594 to 1,760 s each on 4 vCPUs (Intel Xeon).", "r²SCAN relaxation of the glass in the DFT code, 6 runs (130 atoms): 505 to 1,236 s each on 16 vCPUs (AMD EPYC, Intel Xeon).", "levels of the glass in the DFT code, once with HSE06 and twice with dielectric-dependent PBE0, 6 runs (130 atoms): 222 to 370 s each on 16 vCPUs (AMD EPYC, Intel Xeon).", "melt and quench of the insulator on the channel with PET-MAD, 10 runs (305 atoms): 872 to 2,175 s each on 16 vCPUs (AMD EPYC, Intel Xeon).", "r²SCAN relaxation of the stack in the DFT code, 10 runs (401 atoms): 221 to 956 s each on 16 vCPUs (AMD EPYC, Intel Xeon)."]}